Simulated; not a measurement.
{"formula": "CaSc2S4", "space_group": "Pnma", "property": "point defect", "of": {"defect": "Co on Sc's site", "site": ["Sc", "4c", 0.0857, 0.25, 0.9033]}, "method": {"name": "HSE06 supercell at one k-point, with the atoms held where r²SCAN left them after a search in PBEsol, and corrected for its size", "program": "VASP 6.6.1, with our DFT code for the band gap and the permittivities, and pydefect 0.10.1 for the correction", "known_error": "Twelve levels of V to Ni in five semiconductors, none an oxide or halide, lay 0.2 eV too near the valence band on average and up to 0.75."}, "notes": ["VASP then ran HSE06 on five of the defect's structures and on the perfect cell, with the atoms held. Those are the states that were stable in r²SCAN or might become so, with any other spin that lay lowest in PBEsol but that neither of the two could hold, and the hybrid hasn't tested any other charge. The valence-band top is the perfect cell's highest level, moved by r²SCAN's step from its k-point to the true top, and the gap of 2.3 eV is HSE06's by our DFT code.", "Where Co has a partly filled d or f shell, its levels are less sure, since its structures and spins come from semilocal functionals, and a hybrid too can misplace such a shell.", "An electron that might trap itself beside it wasn't sought. Only the nearest neighbours are listed, so longer bonds may be left out.", "The remaining notes are on the crystal's structure and ground state.", "The gap in r²SCAN is typically 20 to 30% too narrow, by our tests."], "caution": "Some of these results are doubtful; see the notes after them.", "structure": {"cell": {"a": 11.541, "b": 3.735, "c": 13.491}, "sites": [["Ca", "4c", 0.2399, 0.25, 0.1668], ["Sc", "4c", 0.0574, 0.25, 0.3879], ["Sc", "4c", 0.0857, 0.25, 0.9033], ["S", "4c", 0.0916, 0.25, 0.5748], ["S", "4c", 0.298, 0.25, 0.831], ["S", "4c", 0.3747, 0.25, 0.533], ["S", "4c", 0.4668, 0.25, 0.285]], "relaxed_in": "r²SCAN", "starting_structure": "a measured one from the Crystallography Open Database"}, "values": {"host_band_gap_eV": 2.27, "stable_charges": [1, 0, -1], "transition_levels": [{"charges": "+1/0", "above_valence_band_eV": 0.09, "below_conduction_band_eV": 2.18}, {"charges": "0/-1", "above_valence_band_eV": 0.33, "below_conduction_band_eV": 1.94}]}, "ground_state": {"method": "r²SCAN", "program": "our DFT code", "energy_above_hull_meV_per_atom": 0, "magnetic_order": "none"}, "notes_on_the_results": {"notes": ["Charges from +2 to −2 were calculated, in a supercell of 84 atoms whose images lie 11.2 Å apart. There, at one mean-value k-point, away from Γ, VASP relaxed 28 defect structures with PBEsol, and then, with r²SCAN, the best at each charge that the defect held. A relaxation stops, often at its first step in the second functional, once it is predicted to gain under 4 meV more in the first or 8 meV in the second, and that gain is counted. One that runs out of steps may have up to 50 meV left. The size correction (after Kumagai and Oba) uses a static permittivity of 17.9 to 20.0 by axis. Of two sites it is on the one that is lowest at a charge of 0, by 0.09 eV in PBEsol. Its other charges were started only there, and on another site its levels may differ.", "As the Fermi level rises through the gap, the defect's charge goes from +1 to 0, then −1. (+1/0) lies 0.09 eV above the valence-band top and 2.18 eV below the conduction-band bottom. (0/−1) lies 0.33 eV above the valence-band top and 1.94 eV below the conduction-band bottom.", "Counting from the valence-band top, the study from r²SCAN's energies, in the same gap, has (+1/0) at 0.18 eV; (0/−1) at 1.05 eV; (−1/−2) at 2.13 eV.", "At a charge of 0, it has 6 S at 2.31 to 2.49 Å, where Sc had 6 S at 2.53 to 2.64 Å. At a charge of −1, with three unpaired electrons and 92% of the atoms' spin on one Co, it has 6 S at 2.44 to 2.66 Å, where Sc had 6 S at 2.53 to 2.64 Å. At a charge of +1, with one unpaired electron and 76% of the atoms' spin on one Co, it has 6 S at 2.27 to 2.49 Å, where Sc had 6 S at 2.53 to 2.64 Å.", "The level (+1/0) lies so near the valence-band top that the charge +1 may not be stable."]}, "run_times": {"this_property": ["Our DFT code, r²SCAN single point (28 atoms, 20 k-points): 19 s on 4 vCPUs (Intel Xeon 6975P-C).", "Our DFT code, HSE06 single point with band energies (28 atoms, 24 k-points, bands at 2 k-points): 3.5 min on 32 vCPUs (AMD EPYC).", "Our DFT code, r²SCAN single point with band energies (28 atoms, 48 k-points, bands at 4 k-points): 11 s on 16 vCPUs (AMD EPYC).", "Our DFT code, r²SCAN DFPT Γ-point phonons, permittivity and Born charges with their ground state (28 atoms, 24 k-points, further k-points of its own for the field's response): 3.0 min on 16 vCPUs (AMD EPYC).", "pydefect, finite-size charge corrections, 41 runs: 2 to 8 s each on 4 vCPUs, summing to 2.0 min.", "Its runs, timed or not, include those on the perfect crystal, and the semilocal search for the defect's structures."]}}